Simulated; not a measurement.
{"formula": "SrIn4", "space_group": "I4/mmm", "property": "relaxed structure and formation energy", "method": {"name": "r²SCAN", "program": "dft", "known_error": "On alloys and other crystals with few anions or none in our tests, it missed measured formation enthalpies by 0.05 eV per atom and volumes by 1.5% on average."}, "notes": ["A learned potential took the relaxation's first steps, and DFT finished it. No distortion of lower symmetry was looked for, except any that an order of spins or orbitals brings, so the crystal may be unstable against one.", "The hull is built from a list of measured and predicted phases of these elements, in the same method. Most of those were relaxed by a learned potential and then loosely by DFT, which in a few left the potential's cell as it was.", "The states at the Fermi level are averaged over about 0.1 eV.", "A label such as In1 counts that element's sites, in the structure's order.", "The formation energy is relative to fcc Sr (ferromagnetic in r²SCAN, unlike the real metal; the moments lower it by about 8 meV per atom) and tetragonal In."], "values": {"formation_energy_eV_per_atom": -0.407, "energy_above_hull_meV_per_atom": 0, "cohesive_energy_eV_per_atom": 2.69, "band_gap_eV": 0.0, "states_at_fermi_level_per_eV_per_atom": 0.18, "unenhanced_sommerfeld_coefficient_mJ_per_K2_per_mol_of_atoms": 0.42, "density_g_per_cm3": 6.22, "volume_Å3_per_atom": 29.18, "magnetic_order": "none", "dimensions_of_bonding": 3, "is_polar": false, "nearest_neighbours_Å": {"In–In": 2.78, "Sr–In": 3.74}, "neighbours": {"Sr": "16 In (8 at 3.74 and 8 at 3.90 Å)", "In1": "8 In (4 at 2.95 and 4 at 3.47 Å) and 4 Sr at 3.90 Å [distorted cuboctahedron]", "In2": "5 In (1 at 2.78 and 4 at 2.95 Å) and 4 Sr at 3.74 Å"}, "lowest_mixture_of_other_formulas": [{"formula": "Sr3In11", "space_group": "Immm", "share_of_atoms": 0.8, "formation_energy_eV_per_atom": -0.42, "structure_is_from": "the Materials Project"}, {"formula": "SrIn6", "space_group": "P4/nbm", "share_of_atoms": 0.2, "formation_energy_eV_per_atom": -0.297, "structure_is_from": "Alexandria"}], "energy_above_that_mixture_meV_per_atom": -12}, "structure": {"cell": {"a": 4.905, "c": 12.128}, "sites": [["Sr", "2a", 0, 0, 0], ["In", "4d", 0, 0.5, 0.25], ["In", "4e", 0, 0, 0.3856]], "relaxed_in": "r²SCAN", "before_relaxation": {"source": "a calculated one from the Materials Project", "space_group": "I4/mmm", "cell": {"a": 4.927, "c": 12.077}, "sites": [["Sr", "2a", 0, 0, 0], ["In", "4d", 0, 0.5, 0.25], ["In", "4e", 0, 0, 0.3849]]}}, "notes_on_the_results": {"notes": ["Another structure of this formula, one from the Materials Project in space group C2/m, lies 3 meV per atom above the crystal, which counts as a tie, and its volume is about 2% smaller.", "The relaxed crystal is itself among the listed phases, one from the Materials Project, and the Materials Project or the COD lists a sample in its space group.", "No moments survive from a start with parallel spins.", "Its electrons could fill whole bands, but these overlap the next by at least 1.00 eV."]}, "run_times": {"relaxation_and_ground_state": ["The learned potential PET-MAD, first guess at the structure, which DFT may not use (5 atoms): 9 s on 4 vCPUs (Intel Xeon).", "r²SCAN single point, 4 runs (5 atoms): from 2 s (200 k-points, light settings) to 11 s (576 k-points) on 4 vCPUs, summing to 26 s.", "r²SCAN relaxation (5 atoms, 243 k-points, 4 steps): 21 s on 4 vCPUs (Intel Xeon Platinum 8488C).", "r²SCAN single point with band energies (5 atoms, 288 k-points, bands at 153 k-points): 10 s on 4 vCPUs (Intel Xeon 6975P-C).", "Together these used 4.4 vCPU-minutes."]}}